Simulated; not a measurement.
{"formula": "Mg3Hf2ZrN6", "space_group": "C2/m", "property": "electronic permittivity and Born charges", "method": {"name": "HSE06 perturbation theory, with the ions held, on the structure from r²SCAN", "program": "dft", "known_error": "In our tests of HSE06 on 19 crystals without moments, the electronic permittivity was typically 2% from the measured one, and at worst 35% too low."}, "notes": ["The indices and the reflectance, at normal incidence, hold well below the gap and above the vibrations, and the polarisability is by Clausius and Mossotti's relation. A single permittivity is a mean over directions, and the single index and the reflectance follow from the mean electronic permittivity. The principal indices are listed lowest first, and the birefringence is their spread.", "Tensors have x along a and y in the plane of a and b, and a Born tensor is that of the atom at its site's listed position, with a row for each direction of the field. An element's sites are numbered in the structure's order.", "The structure's stability wasn't tested in HSE06.", "The values leave out spin–orbit coupling.", "The remaining notes are on the crystal's structure and ground state.", "The gap in r²SCAN is typically 20 to 30% too narrow, by our tests."], "values": {"electronic_permittivity": 6.83, "refractive_index": 2.61, "principal_refractive_indices": [2.382, 2.722, 2.722], "birefringence": 0.34, "reflectance_below_the_gap": 0.199, "electronic_polarisability_Å3_per_formula_unit": 21.4, "electronic_permittivity_tensor": [[7.41, 0, 0], [0, 7.41, 0], [0, 0, 5.67]], "born_charges_e": [{"site": "Mg1", "mean": 2.28, "tensor": [[1.96, 0, 0], [0, 1.91, 0], [-0.01, 0, 2.96]]}, {"site": "Mg2", "mean": 2.28, "tensor": [[1.92, 0, 0], [0, 1.95, 0], [0.01, 0, 2.96]]}, {"site": "Hf", "mean": 5.04, "tensor": [[6.0, 0, 0], [0, 6.0, 0], [0, 0, 3.13]]}, {"site": "Zr", "mean": 5.26, "tensor": [[6.22, 0, 0], [0, 6.23, 0], [0, 0, 3.32]]}, {"site": "N1", "mean": -3.69, "tensor": [[-4.01, 0, 0], [0, -3.99, 0], [0.02, 0, -3.08]]}, {"site": "N2", "mean": -3.7, "tensor": [[-4.0, 0.02, 0], [0.01, -4.01, 0], [-0.01, 0.01, -3.08]]}]}, "structure": {"cell": {"a": 5.529, "b": 9.576, "c": 5.443, "beta": 109.79}, "sites": [["Mg", "2a", 0, 0, 0], ["Mg", "4g", 0, 0.333, 0], ["Hf", "4h", 0, 0.1667, 0.5], ["Zr", "2d", 0, 0.5, 0.5], ["N", "4i", 0.2437, 0, 0.7377], ["N", "8j", 0.2468, 0.3322, 0.7372]], "relaxed_in": "r²SCAN", "starting_structure": "a calculated one from the Alexandria database"}, "ground_state": {"method": "r²SCAN", "program": "dft", "energy_above_hull_meV_per_atom": 13, "magnetic_order": "none"}, "run_times": {"this_property": ["HSE06 single point (12 atoms, 36 k-points): 10 s on 16 vCPUs (AMD EPYC).", "HSE06 DFPT permittivity and Born charges with their ground state (12 atoms, 36 k-points, further k-points of its own for the field's response): 2.2 min on 16 vCPUs (AMD EPYC).", "Together these used 38 vCPU-minutes."]}}